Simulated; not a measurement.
{"material": "CdS₀.₆₈₇₅Te₀.₃₁₂₅/InAs on GaSb(110)", "family": "junctions between semiconductors of different families", "design": {"substrate": "GaSb", "face": "110", "first": "CdS0.6875Te0.3125", "second": "InAs"}, "junction": "CdS₀.₆₈₇₅Te₀.₃₁₂₅/InAs on GaSb(110)", "substrate": "GaSb", "face": "110", "method": "VASP. Each layer is strained to the substrate's lattice and relaxed in r²SCAN+rVV10. Its band edges are HSE06's, plus the shift that spin–orbit coupling gives the valence edge in r²SCAN. A superlattice of the two, relaxed in r²SCAN, lines them up. An alloy's conduction edge is the centre of its lowest unfolded valley. Its valence edge comes from the centre of its cell's three top levels, split again by the standard three-band formula, with its parents' calculated splitting under this strain and the cell's own strength of spin–orbit coupling.", "check_against_measurements": {"summary": "Against 14 measured junctions between families, the barrier for holes missed by 0.38 eV on average and by up to 0.75. Ten have germanium or its tin alloy as one side, six of them from one laboratory, and all ten steps came out too large in size. Only two join a III–V to a II–VI, and both came out about 0.2 eV too small. The other two, with silicon and copper chloride, came out 0.6 eV too small, and silicon-rich layers were left out of these rules after that was seen. Ten were measured on (001), where the offset depends on the interface's make-up, and all were calculated on (110). Barriers for electrons missed by 0.34 on average, their changes were no better than predicting none, and the gaps weren't scored.", "properties": {"barrier for holes": {"bar": "missed, with values 0.38 eV off on average against a bar of 0.34, though its error in a change is 0.17 where predicting no change has 0.49", "least_change_taken_as_resolved": "0.65 eV"}}, "failed": {"barrier for electrons": "an error in a change of 0.34 eV, against a bar of 0.17 and 0.33 for predicting no change"}}, "limits": "The atoms are at rest and the interfaces abrupt. Each layer is taken as coherent and uniform, whether or not it could be grown so. This method's gaps are mostly too small, by up to about 0.3 eV in cubic III–V compounds, 0.5 in cubic II–VI ones and 0.9 in ZnO, so it can close a narrow gap that is really open. Real interfaces between families mix and dope each other, which is left out. Against the centre of the top levels in cells of 256 atoms, in r²SCAN without spin–orbit coupling, an alloy's valence edge was mostly within 0.04 eV, but up to 0.12 too low in alloys of very unlike anions, whose highest, partly localised level lay up to 0.18 above it. The small cell also mixes the valleys, so the conduction edge can lie 0.3 eV above the cell's lowest level, and is then uncertain by about 0.1.", "definition": "A barrier is the step in energy that a carrier meets in passing from the first layer into the second, as the mean of the superlattice's two interfaces. For electrons it is the second layer's conduction edge less the first's, and for holes the first layer's valence edge less the second's.", "barriers_eV": {"HSE06": {"electrons": -0.433, "holes": -0.605}, "HSE06 with spin–orbit coupling": {"electrons": -0.433, "holes": -0.571}}, "alignment_as_calculated": "of type I, with both carriers in the second layer, though its smaller barrier is near enough to zero for the method's error to change the type", "first_layer": {"material": "CdS0.6875Te0.3125", "cell": "one special quasirandom structure of 32 atoms", "unstrained_a_by_Vegards_law_A": 6.071, "mean_strain_in_plane_percent": 0.63, "strain_along_growth_axis_percent": -0.71, "mean_tensile_stress_in_plane_GPa": 0.6, "mean_bond_lengths_A": {"Cd–S": 2.568, "Cd–Te": 2.794}, "band_gap_eV": {"HSE06": 1.393, "HSE06 with spin–orbit coupling": 1.258}, "HSE06_valleys_above_conduction_edge_eV": {"Γ": [0.0], "L": [1.66, 1.66, 1.74, 1.74], "X": [2.21, 2.22, 2.2], "Δ": [2.32, 2.32, 2.32]}, "splitting_of_top_two_valence_bands_from_its_parents_under_this_strain_eV": 0.037, "small_cells_own_highest_level_above_the_valence_edge_eV": 0.11, "structure_before_relaxing": {"cell_A": [[8.639, 0.0, 0.0], [0.0, 12.218, 0.0], [0.0, 0.0, 8.554]], "symbols": ["Cd", "S", "Cd", "S", "Cd", "Te", "Cd", "S", "Cd", "S", "Cd", "S", "Cd", "S", "Cd", "Te", "Cd", "S", "Cd", "S", "Cd", "S", "Cd", "S", "Cd", "S", "Cd", "Te", "Cd", "Te", "Cd", "Te"], "positions_A": [[0.0, 0.0, 1.069], [0.0, 1.527, 3.208], [2.16, 3.054, 3.208], [2.16, 4.582, 1.069], [0.0, 0.0, 5.346], [0.0, 1.527, 7.484], [2.16, 3.054, 7.484], [2.16, 4.582, 5.346], [0.0, 6.109, 1.069], [0.0, 7.636, 3.208], [2.16, 9.164, 3.208], [2.16, 10.691, 1.069], [0.0, 6.109, 5.346], [0.0, 7.636, 7.484], [2.16, 9.164, 7.484], [2.16, 10.691, 5.346], [4.32, 0.0, 1.069], [4.32, 1.527, 3.208], [6.48, 3.054, 3.208], [6.48, 4.582, 1.069], [4.32, 0.0, 5.346], [4.32, 1.527, 7.484], [6.48, 3.054, 7.484], [6.48, 4.582, 5.346], [4.32, 6.109, 1.069], [4.32, 7.636, 3.208], [6.48, 9.164, 3.208], [6.48, 10.691, 1.069], [4.32, 6.109, 5.346], [4.32, 7.636, 7.484], [6.48, 9.164, 7.484], [6.48, 10.691, 5.346]]}, "structure_after_relaxing": {"cell_A": [[8.639, 0.0, 0.0], [0.0, 12.218, 0.0], [0.0, 0.0, 8.525]], "symbols": ["Cd", "S", "Cd", "S", "Cd", "Te", "Cd", "S", "Cd", "S", "Cd", "S", "Cd", "S", "Cd", "Te", "Cd", "S", "Cd", "S", "Cd", "S", "Cd", "S", "Cd", "S", "Cd", "Te", "Cd", "Te", "Cd", "Te"], "positions_A": [[0.152, 0.008, 1.231], [0.016, 1.7, 3.138], [2.153, 3.092, 3.196], [2.149, 4.59, 1.123], [-0.011, 0.177, 5.147], [0.013, 1.669, 7.495], [2.287, 3.28, 7.456], [2.15, 4.591, 5.268], [0.002, 6.008, 1.078], [0.032, 7.497, 3.177], [2.165, 8.977, 3.071], [2.184, 10.693, 1.136], [0.016, 6.042, 5.314], [0.059, 7.468, 7.479], [2.002, 9.161, 7.616], [2.173, 10.696, 5.285], [4.179, 0.142, 1.067], [4.298, 1.673, 3.164], [6.482, 3.061, 3.181], [6.492, 4.589, 1.122], [4.306, 0.302, 5.344], [4.293, 1.693, 7.503], [6.339, 3.243, 7.469], [6.491, 4.588, 5.27], [4.322, 5.914, 1.213], [4.281, 7.513, 3.173], [6.47, 8.823, 3.187], [6.462, 10.703, 1.118], [4.311, 5.948, 5.17], [4.289, 7.524, 7.472], [6.668, 8.993, 7.461], [6.446, 10.696, 5.272]]}}, "second_layer": {"material": "InAs", "cell": "four atoms", "unstrained_a_by_Vegards_law_A": 6.086, "mean_strain_in_plane_percent": 0.38, "strain_along_growth_axis_percent": -0.23, "mean_tensile_stress_in_plane_GPa": 0.4, "mean_bond_lengths_A": {"In–As": 2.64}, "band_gap_eV": {"HSE06": 0.354, "HSE06 with spin–orbit coupling": 0.253}, "HSE06_valleys_above_conduction_edge_eV": {"Γ": [-0.0], "L": [1.18, 1.18, 1.23, 1.23], "X": [1.77, 1.77, 1.79], "Δ": [1.84, 1.84, 1.85]}, "r2SCAN_splitting_of_top_two_valence_bands_eV": 0.031, "structure_before_relaxing": {"cell_A": [[4.32, 0.0, 0.0], [0.0, 6.109, 0.0], [0.0, 0.0, 4.294]], "symbols": ["In", "As", "In", "As"], "positions_A": [[0.0, 0.0, 1.073], [0.0, 1.527, 3.22], [2.16, 3.054, 3.22], [2.16, 4.582, 1.073]]}, "structure_after_relaxing": {"cell_A": [[4.32, 0.0, 0.0], [0.0, 6.109, 0.0], [0.0, 0.0, 4.293]], "symbols": ["In", "As", "In", "As"], "positions_A": [[-0.0, -0.002, 1.073], [0.0, 1.529, 3.22], [2.16, 3.052, 3.22], [2.16, 4.584, 1.073]]}}, "superlattice_before_relaxing": {"cell_A": [[8.639, 0.0, 0.0], [0.0, 12.218, 0.0], [0.0, 0.0, 34.223]], "symbols": ["Cd", "S", "Cd", "S", "Cd", "Te", "Cd", "S", "Cd", "S", "Cd", "S", "Cd", "S", "Cd", "Te", "Cd", "S", "Cd", "S", "Cd", "S", "Cd", "S", "Cd", "S", "Cd", "Te", "Cd", "Te", "Cd", "Te", "Cd", "S", "Cd", "S", "Cd", "Te", "Cd", "S", "Cd", "S", "Cd", "S", "Cd", "S", "Cd", "Te", "Cd", "S", "Cd", "S", "Cd", "S", "Cd", "S", "Cd", "S", "Cd", "Te", "Cd", "Te", "Cd", "Te", "In", "As", "In", "As", "In", "As", "In", "As", "In", "As", "In", "As", "In", "As", "In", "As", "In", "As", "In", "As", "In", "As", "In", "As", "In", "As", "In", "As", "In", "As", "In", "As", "In", "As", "In", "As", "In", "As", "In", "As", "In", "As", "In", "As", "In", "As", "In", "As", "In", "As", "In", "As", "In", "As", "In", "As", "In", "As", "In", "As", "In", "As", "In", "As"], "positions_A": [[0.152, 0.008, 1.231], [0.016, 1.7, 3.138], [2.153, 3.092, 3.196], [2.149, 4.59, 1.123], [8.629, 0.177, 5.147], [0.013, 1.669, 7.495], [2.287, 3.28, 7.456], [2.15, 4.591, 5.268], [0.002, 6.008, 1.078], [0.032, 7.497, 3.177], [2.165, 8.977, 3.071], [2.184, 10.693, 1.136], [0.016, 6.042, 5.314], [0.059, 7.468, 7.479], [2.002, 9.161, 7.616], [2.173, 10.696, 5.285], [4.179, 0.142, 1.067], [4.298, 1.673, 3.164], [6.482, 3.061, 3.181], [6.492, 4.589, 1.122], [4.306, 0.302, 5.344], [4.293, 1.693, 7.503], [6.339, 3.243, 7.469], [6.491, 4.588, 5.27], [4.322, 5.914, 1.213], [4.281, 7.513, 3.173], [6.47, 8.823, 3.187], [6.462, 10.703, 1.118], [4.311, 5.948, 5.17], [4.289, 7.524, 7.472], [6.668, 8.993, 7.461], [6.446, 10.696, 5.272], [0.152, 0.008, 9.755], [0.016, 1.7, 11.663], [2.153, 3.092, 11.721], [2.149, 4.59, 9.648], [8.629, 0.177, 13.671], [0.013, 1.669, 16.02], [2.287, 3.28, 15.981], [2.15, 4.591, 13.792], [0.002, 6.008, 9.603], [0.032, 7.497, 11.701], [2.165, 8.977, 11.595], [2.184, 10.693, 9.661], [0.016, 6.042, 13.839], [0.059, 7.468, 16.004], [2.002, 9.161, 16.141], [2.173, 10.696, 13.81], [4.179, 0.142, 9.591], [4.298, 1.673, 11.689], [6.482, 3.061, 11.706], [6.492, 4.589, 9.647], [4.306, 0.302, 13.869], [4.293, 1.693, 16.028], [6.339, 3.243, 15.994], [6.491, 4.588, 13.794], [4.322, 5.914, 9.738], [4.281, 7.513, 11.698], [6.47, 8.823, 11.712], [6.462, 10.703, 9.643], [4.311, 5.948, 13.695], [4.289, 7.524, 15.997], [6.668, 8.993, 15.985], [6.446, 10.696, 13.797], [0.0, 12.216, 18.123], [0.0, 1.529, 20.27], [2.16, 3.052, 20.27], [2.16, 4.584, 18.123], [0.0, 12.216, 22.416], [0.0, 1.529, 24.563], [2.16, 3.052, 24.563], [2.16, 4.584, 22.416], [0.0, 12.216, 26.71], [0.0, 1.529, 28.856], [2.16, 3.052, 28.856], [2.16, 4.584, 26.71], [0.0, 12.216, 31.003], [0.0, 1.529, 33.15], [2.16, 3.052, 33.15], [2.16, 4.584, 31.003], [0.0, 6.107, 18.123], [0.0, 7.638, 20.27], [2.16, 9.161, 20.27], [2.16, 10.693, 18.123], [0.0, 6.107, 22.416], [0.0, 7.638, 24.563], [2.16, 9.161, 24.563], [2.16, 10.693, 22.416], [0.0, 6.107, 26.71], [0.0, 7.638, 28.856], [2.16, 9.161, 28.856], [2.16, 10.693, 26.71], [0.0, 6.107, 31.003], [0.0, 7.638, 33.15], [2.16, 9.161, 33.15], [2.16, 10.693, 31.003], [4.32, 12.216, 18.123], [4.32, 1.529, 20.27], [6.48, 3.052, 20.27], [6.48, 4.584, 18.123], [4.32, 12.216, 22.416], [4.32, 1.529, 24.563], [6.48, 3.052, 24.563], [6.48, 4.584, 22.416], [4.32, 12.216, 26.71], [4.32, 1.529, 28.856], [6.48, 3.052, 28.856], [6.48, 4.584, 26.71], [4.32, 12.216, 31.003], [4.32, 1.529, 33.15], [6.48, 3.052, 33.15], [6.48, 4.584, 31.003], [4.32, 6.107, 18.123], [4.32, 7.638, 20.27], [6.48, 9.161, 20.27], [6.48, 10.693, 18.123], [4.32, 6.107, 22.416], [4.32, 7.638, 24.563], [6.48, 9.161, 24.563], [6.48, 10.693, 22.416], [4.32, 6.107, 26.71], [4.32, 7.638, 28.856], [6.48, 9.161, 28.856], [6.48, 10.693, 26.71], [4.32, 6.107, 31.003], [4.32, 7.638, 33.15], [6.48, 9.161, 33.15], [6.48, 10.693, 31.003]]}, "superlattice_after_relaxing": {"cell_A": [[8.639, 0.0, 0.0], [0.0, 12.218, 0.0], [0.0, 0.0, 34.223]], "symbols": ["Cd", "S", "Cd", "S", "Cd", "Te", "Cd", "S", "Cd", "S", "Cd", "S", "Cd", "S", "Cd", "Te", "Cd", "S", "Cd", "S", "Cd", "S", "Cd", "S", "Cd", "S", "Cd", "Te", "Cd", "Te", "Cd", "Te", "Cd", "S", "Cd", "S", "Cd", "Te", "Cd", "S", "Cd", "S", "Cd", "S", "Cd", "S", "Cd", "Te", "Cd", "S", "Cd", "S", "Cd", "S", "Cd", "S", "Cd", "S", "Cd", "Te", "Cd", "Te", "Cd", "Te", "In", "As", "In", "As", "In", "As", "In", "As", "In", "As", "In", "As", "In", "As", "In", "As", "In", "As", "In", "As", "In", "As", "In", "As", "In", "As", "In", "As", "In", "As", "In", "As", "In", "As", "In", "As", "In", "As", "In", "As", "In", "As", "In", "As", "In", "As", "In", "As", "In", "As", "In", "As", "In", "As", "In", "As", "In", "As", "In", "As", "In", "As", "In", "As"], "positions_A": [[0.173, 0.014, 1.053], [0.022, 1.623, 3.059], [2.159, 3.027, 3.151], [2.157, 4.513, 1.034], [8.629, 0.086, 5.061], [0.012, 1.558, 7.43], [2.281, 3.179, 7.42], [2.153, 4.503, 5.235], [-0.003, 5.982, 1.024], [0.033, 7.373, 3.193], [2.161, 8.844, 3.007], [2.174, 10.584, 1.075], [0.016, 5.941, 5.326], [0.056, 7.389, 7.469], [2.005, 9.078, 7.544], [2.172, 10.596, 5.199], [4.166, 0.054, 1.151], [4.298, 1.604, 3.223], [6.479, 2.983, 3.152], [6.482, 4.506, 1.063], [4.306, 0.197, 5.366], [4.292, 1.598, 7.503], [6.344, 3.141, 7.429], [6.489, 4.499, 5.238], [4.322, 5.955, 0.937], [4.283, 7.376, 3.066], [6.474, 8.689, 3.138], [6.48, 10.642, 1.117], [4.312, 5.866, 5.106], [4.294, 7.438, 7.415], [6.669, 8.92, 7.424], [6.447, 10.594, 5.209], [0.149, -0.082, 9.709], [0.021, 1.608, 11.628], [2.157, 3.012, 11.686], [2.151, 4.501, 9.607], [8.626, 0.058, 13.616], [-0.002, 1.593, 15.962], [2.32, 3.191, 15.99], [2.154, 4.491, 13.777], [-0.0, 5.916, 9.583], [0.034, 7.391, 11.688], [2.166, 8.869, 11.528], [2.18, 10.596, 9.599], [0.008, 5.935, 13.825], [0.006, 7.442, 15.971], [1.98, 9.11, 16.115], [2.17, 10.585, 13.731], [4.18, 0.038, 9.574], [4.297, 1.58, 11.66], [6.48, 2.966, 11.648], [6.49, 4.498, 9.597], [4.312, 0.166, 13.804], [4.325, 1.55, 15.976], [6.322, 3.205, 15.964], [6.486, 4.491, 13.731], [4.323, 5.838, 9.69], [4.282, 7.404, 11.68], [6.472, 8.721, 11.717], [6.463, 10.598, 9.637], [4.314, 5.856, 13.7], [4.32, 7.528, 15.965], [6.67, 9.089, 16.175], [6.456, 10.577, 13.815], [-0.002, 12.223, 18.308], [-0.001, 1.629, 20.361], [2.158, 3.137, 20.295], [2.171, 4.644, 18.154], [0.001, 12.312, 22.497], [0.001, 1.641, 24.623], [2.159, 3.158, 24.596], [2.159, 4.678, 22.442], [0.0, 12.312, 26.753], [-0.005, 1.621, 28.895], [2.16, 3.13, 28.887], [2.159, 4.677, 26.75], [0.001, 12.333, 31.056], [0.024, 1.608, 33.21], [2.159, 3.117, 33.105], [2.161, 4.692, 31.009], [0.002, 6.121, 18.18], [-0.001, 7.761, 20.253], [2.161, 9.291, 20.314], [2.155, 10.756, 18.133], [0.0, 6.207, 22.406], [0.001, 7.725, 24.573], [2.159, 9.252, 24.616], [2.159, 10.795, 22.478], [0.0, 6.201, 26.732], [-0.004, 7.74, 28.877], [2.159, 9.261, 28.908], [2.16, 10.793, 26.758], [0.006, 6.21, 31.031], [0.019, 7.657, 33.219], [2.16, 9.192, 33.133], [2.158, 10.803, 31.058], [4.318, 12.27, 18.098], [4.32, 1.615, 20.24], [6.482, 3.142, 20.293], [6.471, 4.645, 18.144], [4.318, 12.319, 22.418], [4.318, 1.634, 24.575], [6.479, 3.156, 24.606], [6.479, 4.678, 22.447], [4.318, 12.319, 26.731], [4.324, 1.615, 28.896], [6.478, 3.149, 28.918], [6.479, 4.678, 26.763], [4.318, 12.333, 31.077], [4.294, 1.602, 33.252], [6.479, 3.067, 33.167], [6.479, 4.682, 31.072], [4.321, 6.098, 18.385], [4.32, 7.777, 20.381], [6.476, 9.293, 20.329], [6.481, 10.758, 18.159], [4.318, 6.198, 22.487], [4.317, 7.732, 24.623], [6.479, 9.244, 24.6], [6.479, 10.8, 22.479], [4.318, 6.195, 26.757], [4.323, 7.745, 28.88], [6.479, 9.27, 28.856], [6.478, 10.8, 26.721], [4.314, 6.21, 31.016], [4.303, 7.666, 33.184], [6.483, 9.106, 32.988], [6.48, 10.805, 30.995]]}, "run_times": ["r²SCAN+rVV10 relaxation of a strained layer in VASP, 2 runs (4 to 32 atoms): 77 to 1,993 s each on 16 vCPUs (AMD EPYC).", "r²SCAN and HSE06 levels of a strained layer in VASP, 2 runs (4 to 32 atoms): 84 to 2,171 s each on 16 vCPUs (AMD EPYC).", "r²SCAN levels of a strained layer, without and with spin–orbit coupling, in VASP, 2 runs (4 to 32 atoms): 62 to 780 s each on 16 vCPUs (AMD EPYC).", "r²SCAN relaxation of the superlattice in VASP (128 atoms): 3,277 s on 60 vCPUs (AMD EPYC)."]}